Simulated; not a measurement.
{"fragment": "SiH3SiHSiH3", "formula": "Si3H7", "covered_by": "(CH3)3CN*, 4 in the cell, or 2.4 a nm²", "face": "tetragonal MoSi₂(112)", "about": "Part of a network of reactions for the thermal atomic layer deposition of MoSi2 on itself. The slab was cut from the crystal at rev-vdW-DF2's lattice (a = 3.215, c = 7.867 Å), and is 8.3 Å thick, with its lowest 57% of atoms held and Si outermost. In rev-vdW-DF2 it had the lowest surface energy of 19 endings of 9 low-index faces that aren't polar, each in its smallest cell, at chemical potentials midway between those of the film's equilibria with its two neighbouring solids. In rev-vdW-DF2's tests of this slab with Cl, CO and an adatom, a finer k-mesh than the energies' moved an energy of adsorption by up to 0.02 eV (1.8%), a wider cell (where the site was the same) by 0.03 eV (2.3%), and more held layers by 0.09 eV (7.4%), where the percentages are of those energies' mean size. Its outer atoms shift off their symmetric places, in patterns that lie within 0.02 eV a cell of one another. The film is taken to be this form of the crystal, though it may grow in another, or be amorphous.", "method": "Plane-wave PAW DFT in our DFT code. rev-vdW-DF2 made the structures and vibrations, from starts that learned potentials proposed, and r²SCAN+rVV10, optB88-vdW and RPBE are single points on those structures. optB88-vdW is close kin to rev-vdW-DF2, so their agreement shows little. RPBE has no dispersion, so it binds large fragments too weakly, to the slab and to each other. A star marks what is adsorbed. Energies are electronic, with no zero-point energy unless they say so. PET-MAD ran with D3 dispersion. The slab is Mo32Si80, with its lowest 64 atoms held, in a cell of 1.65 nm² by 27.5 Å, with a dipole correction. Its k-mesh is 2×2 shifted for structures and 2×2 shifted for energies, which are extrapolated from a Gaussian smearing of 0.2 eV. Each energy had a search for lower electronic states. rev-vdW-DF2's also tested for a magnet, and the other methods have spin only where it found one. In a bond or a structure the slab's atoms are marked (s) and the layer's (l), and z is from the slab's highest atom under the layer alone. Atoms count as bonded within 1.22 times the sum of their covalent radii plus 0.1 Å, and hollows of different stacking aren't told apart. Wavenumbers are with the slab held still, so by the reduced mass the stretch of a bond to one of its atoms is too low, by up to about half where that atom is much the lighter. The layer is held still too, so the stretch of a heavy atom's bond to one of its light atoms can be several times too low. The layer's copies are spectators, and whatever the equation names is added to them. Every structure has that same count, which stay whole on the slab but are arranged anew, and its energy is taken against the layer alone, as its own search arranged it, which needn't be the lowest way. What is added can squeeze the spectators into the rest of a small cell, which can cost more than on a wide face at this coverage. Only a metal atom that is added, bare or in a complex, may bond to spectators, and not if one of its ligands is their like. Any other bond to one counts as another species, and so as another step. Whether such a layer would form, or last at a process's temperature, isn't tested here.", "the_layer_alone_in_rev-vdW-DF2": {"copies_by_their_bonds": {"N to 1 Mo and 2 Si": 4}}, "known_errors": ["Against 9 binding energies of H, O and small molecules on Ru, Rh and Ir, derived from measurements, the mean absolute error was 0.33 eV (29% of the mean size) in rev-vdW-DF2, 0.49 (43%) in r²SCAN+rVV10, 0.33 (29%) in optB88-vdW and 0.29 (25%) in RPBE. In rev-vdW-DF2, all of them were too strong. RPBE's error is mostly that of NH₃ and two alkanes, which it binds too weakly or not at all. In rev-vdW-DF2, 7 differences between them of over 0.2 eV (0.61 on average) were 25% off, and 100% had the right sign. So rev-vdW-DF2 missed our pass mark (0.2 eV and 25%, with differences under 50% off and 85% right in sign). Trends between faces are barely tested. No measured case had a halogen, a precursor or a large ligand, or was on Mo or a compound.", "That check is of clean faces. Among spectators only two values were checked, water's binding among O on Ru and CO's barrier to burning among O on Rh (with 0.44 of a layer, against the measured 0.5), and the mean absolute error was 0.18 eV (20% of the mean size) in rev-vdW-DF2, 0.33 (37%) in r²SCAN+rVV10, 0.18 (21%) in optB88-vdW and 0.27 (30%) in RPBE. These are too few for a pass.", "A lower arrangement may exist. A fragment that is no step's reactant has seldom had such a start.", "Of 161 random states and tops on covered faces, a search twice as long from another seed found one lower by over 0.1 eV for 29 (18%), by 1.12 eV at most, and only a higher one for 25. It found one for 1 of the 2 that had none.", "In 14 random cases with no spin in the narrower cells, VASP's r²SCAN+rVV10 gave the saddles' heights over their two ends within 0.008 eV of this program's on average (1.0% of their mean size), and 0.04 eV at worst."], "search": "The learned potential PET-MAD relaxed 72 starts, and then 32 changes to the lowest. Some were set aside, as it broke up (4 starts). Another learned potential relaxed the lowest again. DFT relaxed 4 of the proposed structures.", "reaction": "3 SiH4(g) → SiH3SiHSiH3* + 2.5 H2(g)", "its_energy_eV": {"covered": {"rev-vdW-DF2": -0.47, "r²SCAN+rVV10": -0.58, "optB88-vdW": -0.56, "RPBE": 0.96, "range": "1.54 eV, 240% of their mean size (0.11 eV without RPBE)", "signs": "differ, but only by RPBE's"}, "clean": {"rev-vdW-DF2": -1.08, "r²SCAN+rVV10": -1.09, "optB88-vdW": -1.12, "RPBE": -0.27}}, "rise_from_the_clean_face_eV": {"rev-vdW-DF2": 0.61, "r²SCAN+rVV10": 0.52, "optB88-vdW": 0.55, "RPBE": 1.23, "range": "0.71 eV, 98% of their mean size (0.09 eV without RPBE)", "signs": "agree"}, "in_rev-vdW-DF2": {"bonded": "Si to 1 Si", "bonded_on_the_clean_face": "Si to 1 Si", "bonds_to_the_slab_Å": {"Si5–Si(s)": [2.38]}, "own_bonds_Å": {"Si1–H2": 1.5, "Si1–H3": 1.49, "Si1–H4": 1.5, "Si1–Si5": 2.36, "Si5–H6": 1.5, "Si5–Si7": 2.36, "Si7–H8": 1.5, "Si7–H9": 1.5, "Si7–H10": 1.5}, "bader_charge_e": -0.16, "bader_charges_e": {"Si1": 1.88, "Si5": 0.65, "Si7": 1.85}, "work_function_eV": {"the_layer_alone": 3.35, "with_it": 3.51}, "wavenumbers_cm-1": "46 58 68 84 98 123 147 171 222 392 417 426 482 487 527 634 656 831 854 903 909 918 921 2102 2107 2117 2122 2138 2153 2157", "to_the_nearest_spectators_Å": ["H6–H(l) 1.96", "H3–H(l) 2.45", "H8–H(l) 2.69"], "structure_Å": "Si1 0.00 0.00 4.06; H2 -0.92 0.70 5.01; H3 0.95 1.01 3.51; H4 0.80 -0.99 4.85; Si5 -1.30 -1.02 2.38; H6 -2.47 -0.08 2.28; Si7 -2.27 -2.97 3.29; H8 -3.66 -3.17 2.76; H9 -1.49 -4.20 2.99; H10 -2.38 -2.86 4.78; Si(s) -0.64 -1.28 0.11; H(l) -4.34 0.48 2.07; H(l) 1.51 3.03 2.24; H(l) -5.41 -4.99 1.84"}, "notes": ["Some of the clean face's values are from a cell of another width."], "run_times": ["a search for a fragment's layers with the learned potential PET-MAD (224 atoms): 6,146 s on 16 vCPUs (AMD EPYC).", "anneals by molecular dynamics, and relaxations with a learned potential, and not DFT (168 atoms): 145 s on one shared H100.", "relaxations with a learned potential, and not DFT, 2 runs (168 to 178 atoms): 2 s each on one shared H100.", "rev-vdW-DF2 relaxation of a slab in our DFT code, 7 runs (168 to 178 atoms): 158 to 608 s each on 16 vCPUs (AMD EPYC, Intel Xeon).", "rev-vdW-DF2 single point on a slab in our DFT code, with a search for lower electronic states, 3 runs (168 to 178 atoms): 53 to 275 s each on 16 vCPUs (AMD EPYC).", "a search for a fragment's poses with the learned potential PET-MAD (122 atoms): 447 s on 16 vCPUs (AMD EPYC).", "a search for a fragment's poses among spectators with the learned potential PET-MAD (178 atoms): 751 s on 16 vCPUs (AMD EPYC).", "r²SCAN+rVV10 single point on a slab in our DFT code, with a search for lower electronic states, 2 runs (168 to 178 atoms): 156 to 165 s each on 16 vCPUs (AMD EPYC).", "optB88-vdW single point on a slab in our DFT code, with a search for lower electronic states, 2 runs (168 to 178 atoms): 53 to 54 s each on 16 vCPUs (AMD EPYC).", "RPBE single point on a slab in our DFT code, with a search for lower electronic states, 2 runs (168 to 178 atoms): 37 to 41 s each on 16 vCPUs (AMD EPYC).", "rev-vdW-DF2 force constants of an adsorbate by finite differences in our DFT code, 2 runs (178 atoms): 556 to 1,254 s each on 16 vCPUs (AMD EPYC, Intel Xeon)."]}